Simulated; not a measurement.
{"formula": "SrCu5In", "space_group": "I-4m2", "property": "relaxed structure and formation energy", "method": {"name": "r²SCAN", "program": "dft", "known_error": "On alloys and other crystals with few anions or none in our tests, it missed measured formation enthalpies by 0.05 eV per atom and volumes by 1.5% on average. Its competing phases and elements may have used any of our builds. Put on one zero, their energies agreed within 0.13 meV per atom in nine of ten, but about one magnetic run in fifty ended in another state."}, "notes": ["A learned potential took the relaxation's first steps, and DFT finished it. No distortion of lower symmetry was looked for, except any that an order of spins or orbitals brings, so the crystal may be unstable against one.", "The hull is built from a list of measured and predicted phases of these elements, in the same method. Most of those were relaxed by a learned potential and then loosely by DFT, which in a few left the potential's cell as it was.", "In our tests the cohesive energies of 22 transition metals missed by 0.4 eV per atom on average, and a compound carries its elements' errors in proportion.", "The states at the Fermi level are averaged over about 0.1 eV.", "A label such as Cu1 counts that element's sites, in the structure's order.", "The formation energy is relative to fcc Sr (ferromagnetic in r²SCAN, unlike the real metal; the moments lower that metal by about 8 meV per Sr atom), fcc Cu and tetragonal In.", "Our list of phases has no other structure of this formula, so none was compared."], "values": {"formation_energy_eV_per_atom": -0.027, "energy_above_hull_meV_per_atom": 137, "cohesive_energy_eV_per_atom": 3.41, "band_gap_eV": 0.0, "states_at_fermi_level_per_eV_per_atom": 0.33, "unenhanced_sommerfeld_coefficient_mJ_per_K2_per_mol_of_atoms": 0.77, "density_g_per_cm3": 7.54, "volume_Å3_per_atom": 16.36, "magnetic_order": "none", "dimensions_of_bonding": 3, "is_polar": false, "nearest_neighbours_Å": {"Cu–Cu": 2.45, "Cu–In": 2.61, "Sr–Cu": 2.96}, "neighbours": {"Sr": "12 Cu (4 at 2.96 and 8 at 3.13 Å)", "Cu1": "2 In at 2.61 Å and 8 Cu at 2.75 Å", "Cu2": "6 Cu (2 at 2.45, 2 at 2.75 and 2 at 2.88 Å, the nearest two 90° apart), 2 In at 2.75 Å and 3 Sr (1 at 2.96 and 2 at 3.13 Å)", "In": "10 Cu (2 at 2.61 and 8 at 2.75 Å)"}, "shortest_distances_of_other_pairs_Å": {"Sr–In": 3.56}, "lowest_mixture_of_other_formulas": [{"formula": "SrCu13", "space_group": "Fm-3c", "share_of_atoms": 0.769, "formation_energy_eV_per_atom": -0.031, "structure_is_by_analogy": true}, {"formula": "SrIn2", "space_group": "P6_3/mmc", "share_of_atoms": 0.165, "formation_energy_eV_per_atom": -0.621, "structure_is_from": "the Materials Project"}, {"formula": "SrIn", "space_group": "Fdd2", "share_of_atoms": 0.066, "formation_energy_eV_per_atom": -0.564, "structure_is_from": "the Materials Project"}], "energy_above_that_mixture_meV_per_atom": 137}, "structure": {"cell": {"a": 6.629, "c": 5.213}, "sites": [["Sr", "2a", 0, 0, 0], ["Cu", "2c", 0, 0.5, 0.25], ["Cu", "8g", 0.3153, 0.3153, 0], ["In", "2d", 0, 0.5, 0.75]], "relaxed_in": "r²SCAN", "before_relaxation": {"source": "a guess, made by putting other elements into another crystal's structure, and relaxing or resizing it with learned potentials", "space_group": "I-4m2", "cell": {"a": 6.632, "c": 5.196}, "sites": [["Sr", "2a", 0, 0, 0], ["Cu", "2c", 0, 0.5, 0.25], ["Cu", "8g", 0.315, 0.315, 0], ["In", "2d", 0, 0.5, 0.75]]}}, "notes_on_the_results": {"notes": ["The relaxed crystal is itself among the listed phases, one built by analogy with a form of SrAu₅In.", "No lower state came from starting with parallel spins."]}, "run_times": {"relaxation_and_ground_state": ["The learned potential PET-MAD, first guess at the structure, which DFT may not use (7 atoms): 8 s on 4 vCPUs (AMD EPYC).", "r²SCAN single point, 5 runs (7 atoms): from 12 s (7×7×7 k-mesh, light settings) to 24 s (768 k-points) on 4 vCPUs (Intel Xeon), summing to 81 s.", "r²SCAN relaxation (7 atoms, 7×7×7 k-mesh, 6 steps): 20 s on 4 vCPUs (Intel Xeon).", "r²SCAN relaxation (7 atoms, 768 k-points, 5 steps): 24 s on 16 vCPUs (Intel Xeon).", "r²SCAN single point with band energies (7 atoms, 360 k-points, bands at 216 k-points): 38 s on 4 vCPUs (Intel Xeon).", "Together these used 16 vCPU-minutes."]}}